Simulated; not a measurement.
{"reaction": "[V(H₂O)₆]³⁺ + C₂H₄O₇P₂⁴⁻ ⇌ [V(C₂H₅O₇P₂)(OH)(H₂O)₃]⁻ + 2 H₂O", "what": "Binding of C₂H₄O₇P₂⁴⁻, to give V(III) with 1 × 1-hydroxyethane-1,1-diphosphonate, at a net charge of −1", "ligand": {"name": "1-hydroxyethane-1,1-diphosphonate", "as_a_neutral_molecule": "C₂H₈O₇P₂", "SMILES_without_its_movable_protons,_and_with_its_donors_numbered": "[O-:1]P([O-:2])(=[O:3])C(C)([O-:7])P([O-:4])([O-:5])=[O:6]"}, "about": "An equilibrium in water at 25 °C and infinite dilution, of the sort that decides what wet etches, cleans and polishes dissolve and keep in solution. A complex here has one central atom, and is given in its lowest form found, with whatever number of bound waters that has. Ions and ligands are crossed to fill series, so many of these species would really precipitate, polymerise or react further, or form too slowly to be seen, and none of that is considered.", "series": ["Binding of C₂H₄O₇P₂⁴⁻, to give M(III) with 1 × 1-hydroxyethane-1,1-diphosphonate, at a net charge of −1", "Binding of L, with a charge of −4, to give V(III) with 1 × L, at a net charge of −1", "Binding of C₂H₄O₇P₂⁴⁻, to give V(III) with n × 1-hydroxyethane-1,1-diphosphonate, at a net charge of +3 − 4n"], "method": {"solvent": "There are two models of the water, both inside a continuum. The fuller one gives each solute 12 explicit outer waters, beyond any that are bound to its centre. The other has no outer waters. The continuum has no hydrogen bonds, and hydrates small or highly charged ions too weakly, so without outer waters a reaction that neutralises charge is often too favourable by many powers of ten.", "structures": "The learned potential OrbMol-v2, with a cheap continuum and corrections from DFT, searched the number of bound waters, the donors, the protons' places, the shape and the conformation. The lowest forms were then relaxed in B3LYP-D4 by PySCF, in C-PCM water with SMD's radii, with def2-SVP on H to F, def2-TZVP on heavier atoms (less the main groups' f functions), and diffuse functions on N, chalcogens and halogens. They were ranked by their free energy in ωB97M-V, the main method, less 8 kJ/mol for each bound water, which is our estimate of its gain from outer waters. The lowest was given outer waters, as were any close second and any likely form with one or two more bound waters, which may last only among outer ones. The lowest of those was then taken, by that method and the potential's vibrations, or by DFT's own where those were in doubt. It's used in every method. The model with no outer waters uses the form from which that cluster was begun, which needn't be its own lowest. Except under its clusters, a species is described below as it is with no outer waters.", "outer_waters": "The learned potential searched about 250 arrangements of the outer waters on that form, and B3LYP-D4 relaxed the whole of the likeliest cluster in which the solute keeps its protons and ligands. Its vibrations are from one-sided differences of DFT's forces, less the potential's estimate of their anharmonic error. A solute X has the chemical potential of X(H₂O)₁₂, less that of (H₂O)₁₂ at a twelfth of the liquid's concentration. One minimum so stands for the liquid's many arrangements. Bound waters may come off as it relaxes, which leaves more than 12 outer ones, and those further ones are subtracted at water's own chemical potential. The solute's conformation isn't searched again among the waters, so it may keep an inner hydrogen bond that they would really open. A free ligand, or an ion with only water's ligands, usually has the mean of two or three independent searches. Any CCSD(T) value with outer waters is ωB97M-V's, plus what CCSD(T) changes in the reaction without them, in which each proton is for this counted as H₃O⁺ less H₂O. There is none if a species has another form among the waters.", "free_energies": "All methods share the terms for nuclear motion: a rigid rotor with B3LYP-D4's unscaled harmonic vibrations, from differences of its forces, with Grimme's free-rotor entropy for modes under about 100 cm⁻¹. Small imaginary wavenumbers, which waters' nearly free turns often give, count as real. The terms include the spin's multiplicity and the symmetry number, which for a complex and its clusters is that of its donors on the nearest ideal polyhedron, halved if it's chiral and its ligand isn't. A linear complex has the whole molecule's, if that is larger. Other forms, conformers and orbital degeneracy aren't counted. Solutes are at 1 mol/L, and water is the pure liquid.", "stand_ins": "So it searched again, with a closed-shell element standing in for the centre, for the forms and outer waters of [V(C₂H₅O₇P₂)(OH)(H₂O)₃]⁻. DFT relaxed both results with the real element, and the second was taken if it was clearly lower or a new form.", "energies": "Final energies are single points by PySCF, in the def2-TZVPD basis with density fitting, in SMD's continuum of water at 25 °C, with SMD18's radii for Br and I and at least 2 Å for each metal. Elements past Kr have def2's scalar-relativistic core potentials, and there is no other relativity, no spin–orbit coupling and no counterpoise correction. The second continuum is C-PCM, with 1.2 times the van der Waals radii (1.32 Å for H, and at least 2.4 Å for metals) and no surface tensions. The values in a vacuum are on the same structures. There most ions with two or more negative charges don't bind their last electrons, which only the basis holds in. Open shells are unrestricted. Several fillings of the centre's open shell were tried where its levels lie close.", "water": "With outer waters, a water molecule's chemical potential is the step from (H₂O)₁₂ to (H₂O)₁₃, by the means of about 16 searches of each. Without them, it's that of one molecule in the continuum, at 55.34 mol/L.", "properties": "Charges, spins and Wiberg's bond orders are of ωB97M-V's orbitals in SMD, in intrinsic atomic orbitals that are built on the free atoms' Hartree–Fock orbitals. The frontier levels are that calculation's too, where the lowest empty one is often a diffuse state, and the dipole is about the centre of mass.", "tests": "Of 464 species that were searched again with twice the starts, 13 came out over 14 kJ/mol lower with outer waters, which is 2.5 powers of ten in a constant, and 13 as much higher. The largest fall was 25 kJ/mol. Of 925 searches of outer waters on ions that had several, 1 ended over 25 kJ/mol above their middle one, or the lower of two. Such a stray is left out, but wouldn't be noticed in a complex with a ligand, which nearly always has only one. In 189 reactions with no outer waters, ωB97M-V/def2-QZVPPD was 2.9 kJ/mol from the main method on average (4.2% of their free energies' mean size). In 189 reactions with no outer waters, ωB97M-V by Psi4 was 0.9 kJ/mol from the main method on average (1.3% of their free energies' mean size).", "runs": "The runs below include those on rival forms, whose warnings needn't apply to the forms that are used."}, "results": [{"model": "with 12 outer waters", "equation": "[V(H₂O)₆]³⁺ + C₂H₄O₇P₂⁴⁻ ⇌ [V(C₂H₅O₇P₂)(OH)(H₂O)₃]⁻ + 2 H₂O", "known_error": "Against 553 binding constants that were measured, or follow from measured constants, ωB97M-V's values with 12 outer waters were 2.5 powers of ten off on average (50% of their mean size), with a mean error of +1.8. The other methods' average misses were: PBE0-D3(BJ) 3.3, r²SCAN-D4 2.9, CCSD(T) 2.5 (on 131). Between like-charged cases that differ only in the ion or the ligand, the 2741 changes were off by 67% of their measured mean size, and 92% of the 1754 of a power of ten or more had the right sign. Within one oxidation state, the 2708 changes were off by 67% of their measured mean size, and 92% of the 1736 of a power of ten or more had the right sign. The check of ωB97M-V, whose marks were 2 powers of ten, 50% and 85%, was missed. For the 172 with a ligand that we class, like this one, as binding by two donors, the mean error was +2.3, with a standard deviation of 1.8. For the 6 with this case's charges, the mean error was +11.4, with a standard deviation of 2.8. For the 5 with this ligand, the mean error was +2.5, with a standard deviation of 1.8. Too few have this ion to give an error for those.", "scatter": "Independent searches of one solute's outer waters scatter by about 6 kJ/mol, which here is a standard deviation of about 1.3 in the value.", "log₁₀ K of binding": {"ωB97M-V": 19.4, "PBE0-D3(BJ)": 20.6, "r²SCAN-D4": 20.1}, "agreement": "The 3 methods agree in sign, and span 1.2, or 6% of ωB97M-V's value. They share the structures and the model of the water, whose errors aren't in that spread."}, {"model": "with no outer waters", "equation": "[V(H₂O)₆]³⁺ + C₂H₄O₇P₂⁴⁻ ⇌ [V(C₂H₅O₇P₂)(OH)(H₂O)₃]⁻ + 2 H₂O", "known_error": "Against 553 binding constants that were measured, or follow from measured constants, ωB97M-V's values with no outer waters were 9.3 powers of ten off on average (185% of their mean size), with a mean error of +9.3. The other methods' average misses were: PBE0-D3(BJ) 10.0, r²SCAN-D4 10.1, LC-ωPBE-D3(BJ) 10.4, CCSD(T) 9.1 (on 188). Between like-charged cases that differ only in the ion or the ligand, the 2741 changes were off by 121% of their measured mean size, and 93% of the 1754 of a power of ten or more had the right sign. Within one oxidation state, the 2708 changes were off by 120% of their measured mean size, and 93% of the 1736 of a power of ten or more had the right sign. The check of ωB97M-V, whose marks were 2 powers of ten, 50% and 85%, was missed. For the 172 with a ligand that we class, like this one, as binding by two donors, the mean error was +9.8, with a standard deviation of 4.6. For the 6 with this case's charges, the mean error was +37.6, with a standard deviation of 11.6. For the 5 with this ligand, the mean error was +17.5, with a standard deviation of 4.3. Too few have this ion to give an error for those.", "log₁₀ K of binding": {"ωB97M-V": 51.2, "PBE0-D3(BJ)": 54.2, "r²SCAN-D4": 54.7, "LC-ωPBE-D3(BJ)": 52.8}, "agreement": "The 4 methods agree in sign, and span 3.5, or 7% of ωB97M-V's value. They share the structures and the model of the water, whose errors aren't in that spread.", "in_another_continuum": {"ωB97M-V in C-PCM": 81.4}}], "free_energy's_parts_kJ_per_mol": {"ωB97M-V energy in a vacuum": -4915.5, "ωB97M-V SMD solvation": 4623.9, "B3LYP-D4 nuclear motion, with spin and symmetry": -0.9, "total with no outer waters": -292.5, "ωB97M-V change to the model with outer waters": 181.8, "total with 12 outer waters": -110.7}, "species": [{"species": "[V(H₂O)₆]³⁺", "spin": "triplet", "spins_tried": ["triplet"], "ωB97M-V_⟨S²⟩": 2.004, "coordination_number": 6, "shape": "octahedral", "bonds_to_the_centre": [{"donor": "H₂O", "B3LYP-D4_lengths_Å": [2.014, 2.016, 2.017, 2.018, 2.018, 2.019], "ωB97M-V_bond_orders": [0.4, 0.39, 0.39, 0.39, 0.39, 0.39]}], "ωB97M-V_charges_e": {"V": 1.59, "H₂O, on average": 0.24}, "ωB97M-V_spin_on_the_centre": 1.97, "most_positive_proton": {"on": "O", "ωB97M-V_charge_e": 0.457, "B3LYP-D4_bond_length_Å": 0.973}, "ωB97M-V_levels_eV": {"highest filled": -11.356, "lowest empty": -1.469}, "ωB97M-V_dipole_D": 0.09, "ωB97M-V_SMD_solvation_energy_kJ_per_mol": -1958.1, "B3LYP-D4_zero_point_energy_kJ_per_mol": 390.8, "B3LYP-D4_symmetric_stretch_of_the_bonds_to_the_centre_cm⁻¹": 462, "symmetry_number": 24, "searched": {"relaxations by the learned potential": 396, "constitutions ranked by DFT": 11, "forms that DFT began to relax": 12}, "other_forms": [{"form": "[V(H₂O)₇]³⁺", "spin": "triplet", "shape": "capped octahedral", "donors": {"H₂O": 7}, "free_energy_above_it_with_no_outer_waters_kJ_per_mol": {"ωB97M-V": 31.0, "PBE0-D3(BJ)": 37.1, "r²SCAN-D4": 25.1, "LC-ωPBE-D3(BJ)": 40.8}}], "its_clusters_with_outer_waters": [{"hydrogen_bonds_given_to_the_outer_waters": 12, "hydrogen_bonds_taken_from_them": 0, "ωB97M-V_charge_on_them_e": 1.01, "B3LYP-D4_bonds_to_the_centre_Å": {"H₂O": [1.997, 2.002, 2.017, 2.025, 2.027, 2.049]}, "ωB97M-V_chemical_potential_less_that_with_no_outer_waters_kJ_per_mol": -100.6}, {"hydrogen_bonds_given_to_the_outer_waters": 12, "hydrogen_bonds_taken_from_them": 0, "ωB97M-V_charge_on_them_e": 1.0, "B3LYP-D4_bonds_to_the_centre_Å": {"H₂O": [1.995, 2.015, 2.022, 2.028, 2.03, 2.049]}, "ωB97M-V_chemical_potential_less_that_with_no_outer_waters_kJ_per_mol": -93.8}, {"hydrogen_bonds_given_to_the_outer_waters": 12, "hydrogen_bonds_taken_from_them": 0, "ωB97M-V_charge_on_them_e": 1.02, "B3LYP-D4_bonds_to_the_centre_Å": {"H₂O": [1.991, 2.0, 2.016, 2.017, 2.039, 2.046]}, "ωB97M-V_chemical_potential_less_that_with_no_outer_waters_kJ_per_mol": -111.9}]}, {"species": "C₂H₄O₇P₂⁴⁻", "spin": "singlet", "the_ligands'_movable_protons_are_on": {"alcohol O": 1}, "most_positive_proton": {"on": "O", "ωB97M-V_charge_e": 0.375, "B3LYP-D4_bond_length_Å": 0.977}, "ωB97M-V_most_negative_donor's_charge_e": -1.23, "ωB97M-V_levels_eV": {"highest filled": -8.536, "lowest empty": 1.24}, "ωB97M-V_dipole_D": 9.44, "ωB97M-V_SMD_solvation_energy_kJ_per_mol": -3119.6, "B3LYP-D4_zero_point_energy_kJ_per_mol": 216.3, "symmetry_number": 1, "searched": {"relaxations by the learned potential": 264, "constitutions ranked by DFT": 2, "forms that DFT began to relax": 5}, "its_clusters_with_outer_waters": [{"hydrogen_bonds_given_to_the_outer_waters": 0, "hydrogen_bonds_taken_from_them": 15, "ωB97M-V_charge_on_them_e": -1.2, "ωB97M-V_chemical_potential_less_that_with_no_outer_waters_kJ_per_mol": -110.8}, {"hydrogen_bonds_given_to_the_outer_waters": 0, "hydrogen_bonds_taken_from_them": 14, "ωB97M-V_charge_on_them_e": -1.15, "ωB97M-V_chemical_potential_less_that_with_no_outer_waters_kJ_per_mol": -105.7}, {"hydrogen_bonds_given_to_the_outer_waters": 0, "hydrogen_bonds_taken_from_them": 15, "ωB97M-V_charge_on_them_e": -1.21, "ωB97M-V_chemical_potential_less_that_with_no_outer_waters_kJ_per_mol": -111.9}]}, {"species": "[V(C₂H₅O₇P₂)(OH)(H₂O)₃]⁻", "spin": "triplet", "spins_tried": ["triplet"], "ωB97M-V_⟨S²⟩": 2.008, "coordination_number": 6, "shape": "octahedral", "opposite_each_other": ["H₂O and H₂O", "H₂O and phosphoryl O of C₂H₅O₇P₂", "OH and phosphoryl O of C₂H₅O₇P₂"], "bonds_to_the_centre": [{"donor": "phosphoryl O of C₂H₅O₇P₂", "B3LYP-D4_lengths_Å": [1.943, 2.073], "ωB97M-V_bond_orders": [0.55, 0.34]}, {"donor": "OH", "B3LYP-D4_lengths_Å": [1.86], "ωB97M-V_bond_orders": [0.79]}, {"donor": "H₂O", "B3LYP-D4_lengths_Å": [2.106, 2.127, 2.146], "ωB97M-V_bond_orders": [0.31, 0.29, 0.26]}], "ωB97M-V_charges_e": {"V": 1.43, "C₂H₅O₇P₂": -2.21, "H₂O, on average": 0.1, "OH": -0.5}, "ωB97M-V_spin_on_the_centre": 1.98, "the_ligands'_movable_protons_are_on": {"alcohol O": 1, "phosphoryl O": 1}, "most_positive_proton": {"on": "O", "ωB97M-V_charge_e": 0.438, "B3LYP-D4_bond_length_Å": 0.971}, "ωB97M-V_levels_eV": {"highest filled": -9.042, "lowest empty": 0.555}, "ωB97M-V_dipole_D": 19.24, "ωB97M-V_SMD_solvation_energy_kJ_per_mol": -392.3, "B3LYP-D4_zero_point_energy_kJ_per_mol": 487.5, "symmetry_number": 1, "searched": {"relaxations by the learned potential": 616, "constitutions ranked by DFT": 64, "forms that DFT began to relax": 18}, "other_forms": [{"form": "[V(C₂H₆O₇P₂)(OH)₂(H₂O)₂]⁻", "spin": "triplet", "shape": "octahedral", "donors": {"phosphoryl O of C₂H₆O₇P₂": 2, "OH": 2, "H₂O": 2}, "the_ligands'_movable_protons_are_on": {"phosphoryl O": 2, "alcohol O": 1}, "free_energy_above_it_with_no_outer_waters_kJ_per_mol": {"ωB97M-V": 1.2, "PBE0-D3(BJ)": 3.3, "r²SCAN-D4": 1.5, "LC-ωPBE-D3(BJ)": 2.5}}, {"form": "[V(C₂H₅O₇P₂)(OH)(H₂O)₂]⁻", "spin": "triplet", "shape": "octahedral", "donors": {"phosphoryl O of C₂H₅O₇P₂": 3, "H₂O": 2, "OH": 1}, "the_ligands'_movable_protons_are_on": {"alcohol O": 1, "phosphoryl O": 1}, "free_energy_above_it_with_no_outer_waters_kJ_per_mol": {"ωB97M-V": 3.6, "PBE0-D3(BJ)": 6.3, "r²SCAN-D4": 9.2, "LC-ωPBE-D3(BJ)": 0.9}}], "B3LYP-D4_harmonic_wavenumbers_cm⁻¹": "33 83 89 105 130 151 160 161 177 182 202 203 215 230 232 248 257 265 277 297 300 313 323 333 349 351 355 379 385 401 419 443 457 467 474 503 526 541 561 595 619 632 636 675 703 778 837 912 928 934 976 1018 1020 1026 1076 1102 1139 1141 1165 1332 1380 1438 1446 1564 1592 1600 2871 3038 3124 3136 3212 3605 3742 3750 3773 3792 3795 3820", "B3LYP-D4_atoms_Å": "V 0.000 0.000 0.000; O 1.271 -0.211 1.455; P 2.313 0.838 1.981; O 3.194 0.243 3.052; O 3.012 1.495 0.800; C 1.299 2.141 2.886; C 1.849 3.545 2.610; O 1.370 1.864 4.293; P -0.467 2.004 2.369; O -1.178 3.404 2.714; O -1.200 0.952 3.147; O -0.469 1.833 0.848; H 2.930 3.574 2.812; H 1.685 3.844 1.565; H 1.352 4.275 3.267; O -1.414 -0.943 1.279; O 0.208 -1.531 -1.035; O 1.421 1.016 -1.177; O -1.611 0.620 -1.275; H -0.307 -2.303 -0.754; H -2.311 -1.010 0.915; H 2.152 1.270 -0.520; H -1.799 1.572 -1.213; H 1.840 0.460 -1.852; H 2.092 1.215 4.405; H -1.482 -0.356 2.083; H -1.496 0.429 -2.220; H -0.899 4.159 2.168", "forms_compared_with_outer_waters": {"about": "Each is from its own search, and as DFT left it. Their free energies are by ωB97M-V and the learned potential's vibrations, and are unsure by about 10 kJ/mol. ", "forms": [{"form": "[V(C₂H₅O₇P₂)(OH)(H₂O)₃]⁻", "spin": "triplet", "shape": "octahedral", "donors": {"phosphoryl O of C₂H₅O₇P₂": 2, "H₂O": 3, "OH": 1}, "the_ligands'_movable_protons_are_on": {"alcohol O": 1, "phosphoryl O": 1}, "free_energy_kJ_per_mol": 0}, {"form": "[V(C₂H₆O₇P₂)(OH)₂(H₂O)₂]⁻", "spin": "triplet", "shape": "octahedral", "donors": {"phosphoryl O of C₂H₆O₇P₂": 2, "OH": 2, "H₂O": 2}, "the_ligands'_movable_protons_are_on": {"phosphoryl O": 2, "alcohol O": 1}, "free_energy_kJ_per_mol": 9}]}, "its_clusters_with_outer_waters": [{"hydrogen_bonds_given_to_the_outer_waters": 6, "hydrogen_bonds_taken_from_them": 9, "ωB97M-V_charge_on_them_e": -0.16, "B3LYP-D4_bonds_to_the_centre_Å": {"phosphoryl O of C₂H₅O₇P₂": [1.984, 2.051], "OH": [1.899], "H₂O": [2.083, 2.095, 2.099]}, "ωB97M-V_chemical_potential_less_that_with_no_outer_waters_kJ_per_mol": -47.9}], "the_first_cluster's_B3LYP-D4_atoms_Å": "V 0.000 0.000 0.000; O 1.379 -0.415 1.365; P 2.491 0.566 1.863; O 3.501 -0.127 2.742; O 3.090 1.314 0.669; C 1.624 1.793 2.967; C 2.497 3.037 3.160; O 1.410 1.146 4.237; P -0.052 2.224 2.286; O -0.254 3.778 2.443; O -1.133 1.508 3.040; O -0.005 1.895 0.784; H 3.505 2.739 3.487; H 2.593 3.613 2.231; H 2.055 3.685 3.929; O -1.459 -0.605 1.358; O -0.069 -1.696 -0.851; O 1.473 0.679 -1.332; O -1.502 0.774 -1.238; H -0.311 -2.456 -0.273; H -2.335 -0.872 0.970; H 2.231 0.944 -0.743; H -1.304 1.661 -1.622; H 1.793 -0.060 -1.907; H 2.270 0.787 4.519; H -1.595 0.084 2.049; H -1.888 0.175 -1.912; H 0.205 4.374 1.746; O 0.718 -2.666 2.779; H 0.984 -1.886 2.235; H 0.313 -2.242 3.574; O -0.816 -3.820 0.853; H -0.336 -3.446 1.635; H -1.752 -3.634 1.023; O 2.836 3.804 -0.388; H 2.668 3.617 -1.324; H 2.881 2.913 0.042; O -3.653 -1.542 0.117; H -3.318 -1.602 -0.807; H -4.410 -0.938 0.072; O -0.701 3.356 -1.454; H -0.344 3.044 -0.592; H 0.083 3.528 -1.997; O -0.097 -1.164 4.924; H 0.393 -0.367 4.628; H -1.031 -0.860 4.957; O 5.734 2.002 0.747; H 4.779 1.749 0.733; H 5.769 2.834 0.251; O 0.858 5.282 0.681; H 0.202 5.386 -0.027; H 1.589 4.744 0.270; O 3.407 -2.701 3.658; H 3.502 -1.770 3.342; H 2.476 -2.897 3.422; O 1.925 -1.684 -2.622; H 1.575 -1.738 -3.524; H 1.150 -1.876 -2.026; O -2.623 0.059 4.793; H -2.153 0.703 4.215; H -2.842 0.552 5.598; O -2.312 -1.575 -2.321; H -1.427 -1.781 -1.917; H -2.374 -2.080 -3.145"}], "run_times": ["a search by a learned potential (OrbMol-v2, with a cheap continuum), with single points by B3LYP-D4 in C-PCM water in PySCF, 2 runs (3 to 22 atoms): 18 to 143 s each on 8 vCPUs (AMD EPYC).", "relaxation of the likeliest forms by B3LYP-D4 in C-PCM water, in PySCF, 3 runs (15 to 22 atoms): 344 to 1,194 s each on 8 vCPUs (AMD EPYC, Intel Xeon).", "a search by a learned potential (OrbMol-v2, with a cheap continuum), with single points and forces by B3LYP-D4 in C-PCM water in PySCF, 2 runs (22 atoms): 249 to 253 s each on 8 vCPUs (AMD EPYC).", "relaxation of the likeliest forms by B3LYP-D4 in C-PCM water, in PySCF (3 atoms): 17 s on 4 vCPUs (AMD EPYC).", "vibrations by B3LYP-D4 in C-PCM water, in PySCF (3 atoms): 5 s on 4 vCPUs (AMD EPYC).", "def2-TZVPD single points in PySCF, in four functionals in SMD water, and in ωB97M-V also in C-PCM and a vacuum, 7 runs (3 to 22 atoms): 11 to 757 s each on 4 vCPUs (AMD EPYC, Intel Xeon).", "vibrations by B3LYP-D4 in C-PCM water, in PySCF, 3 runs (15 to 22 atoms): 218 to 498 s each on 16 vCPUs (AMD EPYC).", "a search of outer waters by a learned potential (OrbMol-v2, with a cheap continuum), 8 runs (51 to 64 atoms): 601 to 1,862 s each on 32 vCPUs (AMD EPYC, Intel Xeon).", "relaxation with outer waters by B3LYP-D4 in C-PCM water, in PySCF, 6 runs (51 to 55 atoms): 835 to 1,602 s each on 16 vCPUs (AMD EPYC, Intel Xeon).", "vibrations with outer waters by B3LYP-D4 in C-PCM water, in PySCF, 22 runs (51 to 64 atoms): 1,545 to 6,399 s each on 32 vCPUs (AMD EPYC, Intel Xeon).", "def2-TZVPD single points in PySCF, in three functionals in SMD water, 3 runs (55 atoms): 1,370 to 1,705 s each on 16 vCPUs (AMD EPYC, Intel Xeon).", "a search by a learned potential (OrbMol-v2, with a cheap continuum), with single points by B3LYP-D4 in C-PCM water in PySCF (15 atoms): 89 s on 16 vCPUs (Intel Xeon).", "def2-TZVPD single points in PySCF, in three functionals in SMD water, 3 runs (51 atoms): 578 to 748 s each on 32 vCPUs (AMD EPYC, Intel Xeon).", "a search by a learned potential (OrbMol-v2, with a cheap continuum), with single points and forces by B3LYP-D4 in C-PCM water in PySCF (34 atoms): 1,951 s on 16 vCPUs (AMD EPYC).", "relaxation of the likeliest forms by B3LYP-D4 in C-PCM water, in PySCF, 2 runs (31 atoms): 3,057 to 3,831 s each on 16 vCPUs (AMD EPYC).", "a search by a learned potential (OrbMol-v2, with a cheap continuum and a closed-shell stand-in for the centre), with single points and forces by B3LYP-D4 in C-PCM water in PySCF (31 atoms): 2,704 s on 16 vCPUs (Intel Xeon).", "def2-TZVPD single points in PySCF, in four functionals in SMD water, and in ωB97M-V also in C-PCM and a vacuum, 7 runs (25 to 31 atoms): 1,110 to 1,983 s each on 8 vCPUs (AMD EPYC, Intel Xeon).", "vibrations by B3LYP-D4 in C-PCM water, in PySCF, 3 runs (25 to 28 atoms): 1,482 to 1,764 s each on 32 vCPUs (AMD EPYC).", "relaxation with outer waters by B3LYP-D4 in C-PCM water, in PySCF, 4 runs (64 atoms): 2,259 to 3,343 s each on 32 vCPUs (AMD EPYC, Intel Xeon).", "a search of outer waters by a learned potential (OrbMol-v2, with a cheap continuum), with a closed-shell stand-in for the centre, 2 runs (64 atoms): 1,150 to 1,516 s each on 32 vCPUs (Intel Xeon).", "def2-TZVPD single points in PySCF, in three functionals in SMD water, 2 runs (64 atoms): 1,321 to 1,496 s each on 60 vCPUs (Intel Xeon)."]}